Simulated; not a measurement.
{"formula": "Ti2IrGa3", "space_group": "P6_3/mmc", "property": "orbital make-up of the electronic states", "method": {"name": "r²SCAN, with Löwdin's projections of the states", "program": "our DFT code", "known_error": "In our tests on 61 crystals, our DFT code and VASP agreed within 0.05 eV on a centre and 1 point on a share nine times in ten, but another choice of orbitals often changes a share by 10 to 60% of itself, and typically moves a centre by 0.1 eV, or by 0.3 for an early metal's d and 0.7 for a metal's p."}, "notes": ["Our DFT code projects the states on free atoms' orbitals, made orthogonal by Löwdin's method, and our own script averages over energy, so counts and shares are approximate.", "A shell's centre is the mean energy of the middle 80% of its filled states, over all its element's atoms, and its marks are the means around their 10% and 90% points. Its count includes its share of the bonds, so a formally empty shell has one too.", "Energies are from the Fermi level, and states are counted down to −12 eV, or −17 for Ti 3d, Ga 4s and Ga 4p. A shell may have gaps between its marks, so its centre is a mean and needn't be a level. Weight in a distant band can pull a mark far out, and the centre too.", "Densities of states are of both spins, and are converged to about 5%, except beside narrow peaks and in dips. Those at the Fermi level are averaged over about 0.1 eV, so beside a steep edge they take in its tail.", "The rest of the states lies in shells that aren't named, such as most elements' outer s, or in no orbital, as between the atoms. Most metals' empty p shells aren't projected on, so their neighbours' counts and shares take in part of that weight.", "These states are calculated without spin–orbit coupling, which would split Ir 5d."], "caution": "The crystal's structure or ground state is in some doubt; see the notes after the results.", "structure": {"cell": {"a": 4.313, "c": 11.505}, "sites": [["Ti", "4e", 0, 0, 0.1321], ["Ir", "2c", "1/3", "2/3", 0.25], ["Ga", "2d", "1/3", "2/3", 0.75], ["Ga", "4f", "1/3", "2/3", 0.0255]], "relaxed_in": "r²SCAN", "starting_structure": "a calculated one from the Alexandria database"}, "values": {"filled_shells": {"Ti 3d": {"electrons_per_atom": 2.9, "centre_eV": -1.9, "lower_mark_eV": -5.4, "upper_mark_eV": -0.4}, "Ir 5d": {"electrons_per_atom": 8.0, "centre_eV": -3.41, "lower_mark_eV": -5.2, "upper_mark_eV": -1.7}, "Ga 4s": {"electrons_per_atom": 1.1, "centre_eV": -7.32, "lower_mark_eV": -10.0, "upper_mark_eV": -3.0}, "Ga 4p": {"electrons_per_atom": 2.3, "centre_eV": -3.72, "lower_mark_eV": -8.1, "upper_mark_eV": -1.0}}, "states_at_the_fermi_level_per_eV_per_atom": 0.45, "mean_states_per_eV_per_atom_in_ranges_from_the_fermi_level": {"−1.5 to 0 eV": 0.58, "−0.3 to 0 eV": 0.42, "0 to 0.3 eV": 0.38, "0 to 1.5 eV": 0.76}, "shares_at_the_fermi_level_percent": {"Ti 3d": 57, "Ga 4p": 23, "Ir 5d": 10, "Ga 4s": 6, "the rest": 4}, "states_at_the_fermi_level_per_eV_per_atom_of_its_element": {"Ti 3d": 0.77, "Ir 5d": 0.27, "Ga 4s": 0.051, "Ga 4p": 0.21}}, "ground_state": {"method": "r²SCAN", "program": "our DFT code", "energy_above_hull_meV_per_atom": 19, "magnetic_order": "antiferromagnetic"}, "notes_on_the_results": {"notes": ["Within 1.5 eV of the Fermi level the density of states, per eV and atom and averaged over about 0.1 eV, is highest (1.30) at +1.40 eV. Within 1.5 eV of the Fermi level it is lowest (0.26) at −0.40 eV.", "The remaining notes are on the crystal's structure and ground state.", "Only some starts reach its moments, and DFT often gives such a metal moments that the real one lacks, so this one's may not be real."]}, "run_times": {"this_property": ["Our DFT code, r²SCAN single point with density of states (24 atoms, 120 k-points, 810-point k-mesh for the density of states, spin-polarised): 98 s on 16 vCPUs (AMD EPYC)."]}}